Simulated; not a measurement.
{"formula": "Y4Rh9Si5", "space_group": "R-3m", "property": "electric field gradients and quadrupole couplings", "method": {"name": "r²SCAN", "program": "dft", "known_error": "In our tests on 74 crystals, 83 quadrupole couplings of various elements lay typically 10% from the measured ones, and within 25% four times in five, though small ones can be far off."}, "notes": ["The gradients are for atoms at rest. Vzz is the tensor's principal value of largest size. A site's number counts its element's sites in the structure's order."], "caution": "Some of these results are doubtful; see the notes after them.", "values": {"sites": {"Y1": {"Vzz_1e21_V_per_m2": 3.18, "asymmetry": 0.0}, "Y2": {"Vzz_1e21_V_per_m2": 4.9, "asymmetry": 0.0}, "Rh1": {"Vzz_1e21_V_per_m2": 3.87, "asymmetry": 0.67, "Vzz_axis": "at 35° to its shortest bond (to Si)"}, "Rh2": {"Vzz_1e21_V_per_m2": 6.44, "asymmetry": 0.85, "Vzz_axis": "at 37° to its shortest bond (to Si)"}, "Si1": {"Vzz_1e21_V_per_m2": -2.18, "asymmetry": 0.0}, "Si2": {"Vzz_1e21_V_per_m2": -3.39, "asymmetry": 0.0}, "Si3": {"Vzz_1e21_V_per_m2": -3.79, "asymmetry": 0.0}}}, "structure": {"cell": {"a": 5.507, "c": 33.471}, "sites": [["Y", "6c", 0, 0, 0.3512], ["Y", "6c", 0, 0, 0.4489], ["Rh", "9d", 0.5, 0, 0.5], ["Rh", "18h", 0.1663, 0.8337, 0.9414], ["Si", "3a", 0, 0, 0], ["Si", "6c", 0, 0, 0.1118], ["Si", "6c", 0, 0, 0.2216]], "relaxed_in": "r²SCAN", "starting_structure": "a calculated one from the Materials Project"}, "ground_state": {"method": "r²SCAN", "program": "dft", "energy_above_hull_meV_per_atom": 27, "magnetic_order": "none"}, "notes_on_the_results": {"notes": ["By Löwdin's projections, Rh1's d orbitals hold 8.38 electrons, and dxy + dx²−y² − (dxz + dyz)/2 − dz² is −0.02, with z along the axis of Vzz; Rh2's d orbitals hold 8.40 electrons, and dxy + dx²−y² − (dxz + dyz)/2 − dz² is −0.06, with z along the axis of Vzz. These counts move charge from anions to cations, so they compare only between sites with like neighbours, and to about 0.03 electron. A positive imbalance makes Vzz more positive, but uneven p orbitals, which aren't counted, often outweigh it.", "At Y1, Y2, Si1, Si2 and Si3, a coarser mesh of k-points may change the gradient by up to a quarter, or by 0.04 × 10²¹ V/m² where it is small.", "Where the asymmetry is near 1, Vzz's sign and axis say little."]}, "run_times": {"this_property": ["r²SCAN single point with electric field gradients, 2 runs (18 atoms): 11 s (392 k-points) and 15 s (722 k-points) on 16 vCPUs (AMD EPYC).", "r²SCAN single point (18 atoms, 392 k-points): 9 s on 16 vCPUs (AMD EPYC).", "Together these used 9.3 vCPU-minutes."]}}